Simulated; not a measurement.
{"formula": "SrCaNi", "space_group": "P2_1/m", "property": "magnetic ground state among collinear orders", "method": {"name": "r²SCAN+rVV10", "program": "dft", "known_error": "On metals of V to Ni other than oxides and halides in our tests, it told rightly whether a magnet has a net moment or is an antiferromagnet in 82 of 96, made strong magnets' net moments 14% too large on average, and gave moments to 13 of 22 that have no magnetic order. Its competing phases and elements may have used any of our builds. Put on one zero, their energies agreed within 0.13 meV per atom in nine of ten, but about one magnetic run in fifty ended in another state."}, "notes": ["The moments are spins alone, and a site's is that within a sphere whose radius is about 0.4 of its atom's shortest bond.", "Plain r²SCAN's moments in the antiferromagnetic metals that we tested were about right where the measured ones are large, but 1 to 2 μB too high where those are about 2 μB or less. Plain r²SCAN also gives moments, small or large, to many metals that have no magnetic order."], "caution": "Some of these results are doubtful; see the notes after them.", "values": {"magnetic_order": "antiferromagnetic", "kind_of_order_is_decided_in_this_method": false, "net_moment_μB_per_formula_unit": 0.0, "site_moments_μB": {"Ni": [0.31, -0.31]}, "list_of_orders": [{"order": "the ground state's order (spins opposed in all of the Ni–Ni pairs at 6.00 Å and all at 7.87 Å)", "energy_meV_per_magnetic_atom": -1.3}, {"order": "parallel spins", "energy_meV_per_magnetic_atom": 0}, {"order": "spins opposed in all of the Ni–Ni pairs at 6.00 Å and none at 7.87 Å", "energy_meV_per_magnetic_atom": 0.6}, {"order": "spins opposed in none of the Ni–Ni pairs at 6.00 Å and all at 7.87 Å", "energy_meV_per_magnetic_atom": 2.4}]}, "structure": {"cell": {"a": 6.64, "b": 4.048, "c": 7.997, "beta": 111.64}, "sites": [["Sr", "2e", 0.2502, 0.25, 0.1986], ["Ca", "2e", 0.2225, 0.25, 0.6983], ["Ni", "2e", 0.5841, 0.25, 0.0198]], "relaxed_in": "r²SCAN+rVV10", "starting_structure": "a calculated one from the Alexandria database"}, "ground_state": {"method": "r²SCAN+rVV10", "program": "dft", "energy_above_hull_meV_per_atom": 81}, "notes_on_the_results": {"notes": ["By their coarse meshes of k-points, the list's energies can be several meV off.", "Another structure of this formula, one from Alexandria in space group P2_1/m too but with its atoms arranged differently, lies 36 meV per atom below the crystal.", "The magnetic order is undecided, since the lowest states are too close to rank with confidence. One of them has a net moment of 0.4 μB per formula unit, and the values are for another. Spins are parallel out to 4.05 Å, and opposed in all of the Ni–Ni pairs at 6.00 Å and in none at 6.16 Å. The spins form alternating (1 0 −2) layers, 3.9 Å apart. DFT often gives a metal weak moments that the real one lacks, so this one's may not be real.", "This is the lowest state found from 11 collinear starts. The list's distances and energies, per Ni, are from rougher runs with fewer k-points, on the structure relaxed from parallel spins. With the two compared states relaxed and with the full k-points, this state lies 1.3 meV per Ni below parallel spins. The list leaves out the state without moments, which lies at +8.7."]}}